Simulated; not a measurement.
{"formula": "Zn3CoAl8O16", "space_group": "P-4m2", "property": "lattice thermal conductivity", "of": {"temperature_K": 600}, "method": {"name": "the phonons' Boltzmann equation with three-phonon, four-phonon and isotope scattering but none by spins, and wave-like tunnelling between branches, on forces from r²SCAN+U", "program": "The DFT code, phono3py 4.13 and FourPhonon 1.3, with our own scripts for the force constants", "known_error": "In our test of r²SCAN near 300 K on 44 crystals that are bonded in three dimensions, it lay typically 13% above single crystals' measured values and 50% above polycrystals', and one in ten was off by a factor of 2. None of those was a metal or a magnet, or held hydrogen."}, "notes": ["The conductivity is a mean over directions, for the perfect lattice as it is at 0 K, whether or not that survives to this temperature.", "The force constants were fitted to the forces in 26 randomly displaced supercells, with Born charges found by perturbation theory with PBEsol+U, on the crystal as relaxed in that, with a U of 3.32 eV on Co.", "The forces are those of the antiferromagnetic state that was calculated, at 0 K. Heat that the spins carry is left out, and so is their scattering of phonons. That scattering would lower the lattice's part, above all where the spins are disordered. In our test at 300 K, MnF₂, MnO and MnTe, and NiO and Fe₂O₃ with a U, came out at 0.7 to 1.4 times their measured conductivities, but Cr₂O₃ at 3.4 times.", "The strongest bonds set the cubic forces' share, which says little of a loosely held atom.", "The carriers' medians are weighted by the heat that each mode carries, and that of the free path needn't be the product of the other two. These medians follow whichever modes still carry the heat, so more scattering can raise them.", "Branches are counted from the lowest at each wavevector.", "The phonons' mesh has 245 wavevectors, and a listed mode's share of the heat is that of all its equivalent wavevectors together. The modes nearest Γ also stand for the longer waves that the mesh misses, so their shares, and those of the lowest frequencies, depend on the mesh.", "Tunnelling between branches is in the conductivity, and is left out of the shares of the heat and of the medians.", "The crystal is taken as perfectly ordered, and any mixing of its elements on one kind of site, as in a solid solution, would usually lower the conductivity, and greatly if their masses differ widely.", "But for a few atoms, the crystal's cell is nearly 2 copies of a smaller one.", "The smaller cell's bands and phonon branches are folded into this one's zone, so a gap may be direct, or a state or mode lie at Γ, only by that folding.", "An element's sites are numbered in the order in which the structure lists them.", "The heat capacity and the diffusivity too are the vibrations' alone.", "Wavevectors q are in the reciprocal axes of the conventional cell.", "The remaining notes are on the crystal's structure and ground state.", "In our tests on oxides, the gap in r²SCAN with a U missed measured ones by 0.5 eV on average, and was about as often too wide as too narrow.", "r²SCAN+U can choose the wrong magnetic order, or give one to a crystal that really has none."], "structure": {"cell": {"a": 5.718, "c": 8.086}, "sites": [["Zn", "1a", 0, 0, 0], ["Zn", "2g", 0, 0.5, 0.2498], ["Co", "1c", 0.5, 0.5, 0.5], ["Al", "4j", 0.25, 0, 0.3746], ["Al", "4k", 0.2497, 0.5, 0.8753], ["O", "4j", 0.2218, 0, 0.6108], ["O", "4j", 0.2781, 0, 0.1386], ["O", "4k", 0.2206, 0.5, 0.6402], ["O", "4k", 0.2784, 0.5, 0.1109]], "relaxed_in": "r²SCAN+U (U = 2.3 eV on Co)", "starting_structure": "a calculated one from the Alexandria database"}, "values": {"conductivity_W_per_m_K": 12, "conductivity_by_axis_W_per_m_K": {"a": 12, "b": 12, "c": 12}, "isotopically_pure_conductivity_W_per_m_K": 12, "conductivity_in_100_nm_grains_W_per_m_K": 8.5, "frequency_below_which_heat_is_carried_in_100_nm_grains_cm-1": {"50%": 123, "90%": 414}, "percent_of_heat_by_the_lowest_three_branches_in_100_nm_grains": 59, "lattice_thermal_diffusivity_mm2_per_s": 3.1, "isochoric_heat_capacity_MJ_per_m3_K": 3.93, "heat_carriers": {"median_free_path_nm": 39, "median_speed_km_per_s": 4.6, "median_lifetime_ps": 7.8, "percent_of_heat_capacity_that_carries_half_the_heat": 0.81}, "frequency_below_which_heat_is_carried_cm-1": {"50%": 102, "90%": 330}, "percent_of_heat_by_frequency_cm-1": {"0 to 50": 12, "50 to 100": 36, "100 to 150": 25, "150 to 200": 5, "200 to 250": 2, "250 to 300": 6, "300 to 350": 5, "350 to 400": 1, "400 to 450": 2, "450 to 500": 2, "over 500": 4}, "percent_of_heat_by_branch": {"1": 22, "2": 27, "3": 22, "4": 3, "5": 3, "6": 0, "7 to 84": 23}, "modes_that_carry_the_most_heat": [{"branch": 3, "at": "q = (1/7, 0, 0)", "equivalent_wavevectors": 4, "frequency_cm-1": 75, "speed_km_per_s": 8.6, "lifetime_ps": 17, "percent_of_heat": 5.4}, {"branch": 2, "at": "q = (1/7, 0, 0)", "equivalent_wavevectors": 4, "frequency_cm-1": 47, "speed_km_per_s": 5.6, "lifetime_ps": 40, "percent_of_heat": 5.3}, {"branch": 3, "at": "q = (1/7, 0, 1/5)", "equivalent_wavevectors": 8, "frequency_cm-1": 107, "speed_km_per_s": 8.4, "lifetime_ps": 8.8, "percent_of_heat": 4.6}, {"branch": 2, "at": "q = (1/7, 0, 1/5)", "equivalent_wavevectors": 8, "frequency_cm-1": 55, "speed_km_per_s": 4.7, "lifetime_ps": 18, "percent_of_heat": 3.0}, {"branch": 2, "at": "q = (1/7, 1/7, 1/5)", "equivalent_wavevectors": 8, "frequency_cm-1": 80, "speed_km_per_s": 5.2, "lifetime_ps": 15, "percent_of_heat": 2.6}, {"branch": 2, "at": "q = (0, 0, 1/5)", "equivalent_wavevectors": 2, "frequency_cm-1": 46, "speed_km_per_s": 5.4, "lifetime_ps": 41, "percent_of_heat": 2.5}, {"branch": 1, "at": "q = (0, 0, 1/5)", "equivalent_wavevectors": 2, "frequency_cm-1": 46, "speed_km_per_s": 5.4, "lifetime_ps": 41, "percent_of_heat": 2.5}, {"branch": 3, "at": "q = (1/7, 1/7, 1/5)", "equivalent_wavevectors": 8, "frequency_cm-1": 123, "speed_km_per_s": 7.3, "lifetime_ps": 6.6, "percent_of_heat": 2.3}], "heat_capacity_weighted_anharmonic_linewidth_percent_of_frequency": 2.0, "cubic_forces_at_classical_thermal_displacements_percent_of_harmonic": 18, "four_phonon_percent_of_heat_carrying_phonons_scattering": 6, "tunnelling_percent_of_conductivity": 9}, "ground_state": {"method": "r²SCAN+U", "program": "dft", "energy_above_hull_meV_per_atom": 0, "magnetic_order": "antiferromagnetic"}, "notes_on_the_results": {"notes": ["The conductivity would be 6% higher without four-phonon scattering, and unchanged in the relaxation-time approximation.", "Our own correction for the longest sound waves, which phono3py's mesh samples poorly, gives 14% of the conductivity.", "The grains' walls are taken to scatter every phonon. The conductivity in grains includes 1.1 W/(m K) of tunnelling, which was calculated again with the walls' scattering added to the modes' widths.", "Tunnelling isn't calculated again for the mean values without four-phonon scattering and with one isotope of each element, but is held at 1.1 W/(m K).", "By the fitted force constants, the lowest optical mode at Γ is 157 cm⁻¹, moving the atoms mostly perpendicular to c, with 70% of its kinetic energy on Zn (59% on Zn2 and 11% on Zn1), 12% on Al and 11% on O; and the lowest mode of the waves that double the cell, at Z, is 104 cm⁻¹, moving the atoms mostly perpendicular to c, with 47% of its kinetic energy on Zn (24% on Zn1 and 23% on Zn2), 28% on O (10% on O4 and 10% on O2) and 25% on Al (18% on Al2). A mode can be low because its atoms are heavy, so these shares needn't show which atom is held most loosely.", "A separate calculation of its harmonic spectrum, by frozen waves, found no imaginary mode at its own wavevectors."]}, "run_times": {"this_property": ["Drawing of randomly displaced supercells: 5 s on 4 vCPUs (AMD EPYC).", "r²SCAN+U single point, 30 runs (spin-polarised): from 51 s (224 atoms, 2 k-points) to 2.7 min (280 atoms, 4 k-points) on 16 vCPUs (AMD EPYC), summing to 48 min.", "PBEsol+U single point, 2 runs (56 atoms, 16 k-points, spin-polarised): 25 to 28 s each on 4 vCPUs (AMD EPYC).", "PBEsol+U single point (56 atoms, 75 k-points, spin-polarised): 27 s on 16 vCPUs (AMD EPYC).", "PBEsol+U search for the lowest filling of the orbitals (56 atoms, 9 k-points, spin-polarised, light settings): 32 s on 4 vCPUs (AMD EPYC).", "PBEsol+U relaxation (56 atoms, 16 k-points, spin-polarised, 5 steps): 16 s on 16 vCPUs (AMD EPYC).", "PBEsol+U single point with band energies, 2 runs (56 atoms, 75 k-points, spin-polarised): 38 s (bands at 14 k-points) and 60 s (bands at 38 k-points) on 16 vCPUs (AMD EPYC).", "PBEsol+U DFPT permittivity and Born charges with their ground state (56 atoms, 16 k-points, further k-points of its own for the field's response, spin-polarised): 63 s on 16 vCPUs (AMD EPYC).", "phono3py and FourPhonon, phonon Boltzmann transport with three-phonon scattering and randomly sampled four-phonon processes, after a fit of force constants to given forces (28 atoms, 245 three-phonon q-points): 4.2 min on 16 vCPUs (Intel Xeon).", "Together these used 15 vCPU-hours."]}}